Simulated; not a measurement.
{"material": "amorphous SiO₂/largely crystalline HfO₂ with an oxide layer of 75% Ba and 25% W", "family": "dipole layers between amorphous silica and largely crystalline hafnia", "design": {"dopant": "W", "codopant": "Ba", "share": 75}, "added_cations_1e14_per_cm2": {"Ba": 5.44, "W": 1.81}, "method": "Learned potentials made this structure. NEP89 quenched the two films, and PET-MAD relaxed them, and then, with every mass set to 25 u, melted the middle of the stack at 5000 K, held it at 3200 K for 4.5 ps, cooled it to 1400 K in 9 ps and then to 100 K, and relaxed it. r²SCAN at 500 eV (PAW, Γ point, dipole correction) then relaxed it for up to 12 steps, towards 0.12 eV/Å. Atoms tagged 0 stayed where the potentials put them, and those tagged 2 moved as one body. The undoped stacks' and crystalline oxides' values were calculated beforehand in the DFT code, with the same PAW files. A threshold shift is the vacuum step of a blank, which is the same stack with a layer of HfO₂, less this stack's.", "check_against_measurements": "This method missed its check: for six elements, differences between mean shifts were 0.32 V off, where 0.25 was allowed and predicting no change gives 0.44. That supports a large change's direction, and not its size. The other quantities are unchecked. No measured shift was compared for Ba. No measured shift was compared for W.", "limits": "There is no silicon channel, gate metal or fixed charge, and the layer was put at the interface by hand. The potentials have no explicit long-range electrostatics. PET-MAD's energies favour large dipoles more than r²SCAN's do, so it probably exaggerates differences between layers. The slab's free faces can set its gap. The melt's height is fixed by an assumed volume for each oxide, which the added thickness mostly repeats.", "note": "This is one small glass. Its step scatters from glass to glass by 0.6 to 1.2 V, depending on the layer, so only the mean of many is a prediction. A state's shares are as the DFT code divides it among the atoms, and another division would give other shares.", "zero_of_the_shifts": "The blank only adds HfO₂ to HfO₂, which should shift nothing, yet its vacuum step lies 0.26 ± 0.05 V from that of the stack with no layer, for an unknown cause. So the zero of these shifts is unsure by about that much, and those from the blank were mostly more negative than the measured ones.", "threshold_shift_of_all_cells_V": {"mean": -1.109, "standard_error": 0.077, "cells": 126, "mean_from_the_stack_with_no_layer": -0.844}, "r2SCAN": {"vacuum_step_hafnia_less_silica_eV": -0.244, "slab_gap_eV": 3.788, "highest_filled_state_shares": {"O": 0.95, "Si": 0.0, "Hf": 0.05, "Ba": 0.0, "W": 0.0}, "lowest_empty_state_shares": {"O": 0.4, "Si": 0.01, "Hf": 0.05, "Ba": 0.02, "W": 0.52}, "threshold_shift_V": -0.672, "largest_force_left_eV_per_angstrom": 0.051, "dopants": {"Ba": {"effective_coordination_number": 5.44, "oxygen_bond_angstrom": 2.666, "share_of_its_oxygens_on_Si": 0.25, "share_of_its_oxygens_on_Hf": 0.71}, "W": {"effective_coordination_number": 4.72, "oxygen_bond_angstrom": 1.845, "share_of_its_oxygens_on_Si": 0.2, "share_of_its_oxygens_on_Hf": 0.6}}, "Si_O_Si_bridges": 45, "oxygens_on_one_Si": 6, "O_O_bonds": 0}, "structure_from_the_learned_potentials": {"cell_angstrom": [10.5, 10.5, 31.0], "elements": "O O O O O O O O O O Si O O Si O Si O Si Si Si O O Si O Si Si O O O O O O O O O Si Si Si Si O O O O Si Si Si Si O O O O O O Si O Si Si Si O Si Si O O O Si O O O O O O O O O Hf O O Hf O O O O Hf Hf O Hf Hf O O O O O O O Hf Hf Hf O O O Hf O O O O Hf O O O O O Hf Hf O O O O Hf O O O Hf Hf O O Hf Hf O O O Hf O Hf O O Hf Hf O Hf O Hf O O O Ba Ba O O O W O O Ba O O Ba W O O O Ba O O Ba", "tags": "11111101011001100110110011000111111010000000110010101101010001010100000021221212222211112112111112211221111222121222221121212211222221111121221111111111111111111111", "positions_angstrom": [[1.771, 5.411, 12.4], [4.028, 6.742, 13.172], [9.271, 10.052, 11.245], [8.8, 8.638, 13.411], [1.026, 2.776, 11.97], [0.212, 3.902, 14.01], [4.453, 9.65, 7.248], [1.214, 0.519, 10.633], [8.537, 1.467, 6.799], [8.578, 6.911, 11.379], [3.398, 5.462, 12.343], [7.376, 3.233, 5.486], [0.946, 4.693, 7.488], [4.484, 2.697, 12.265], [5.661, 0.09, 11.045], [6.876, 3.673, 9.41], [5.668, 2.308, 7.011], [5.732, 0.147, 12.657], [1.781, 2.07, 10.725], [7.638, 4.477, 6.527], [7.581, 4.687, 10.454], [7.041, 2.071, 9.748], [7.037, 1.801, 6.272], [3.736, 7.984, 9.307], [0.166, 3.351, 15.545], [10.315, 10.284, 10.043], [4.227, 7.091, 6.9], [0.634, 2.072, 7.08], [2.06, 8.692, 7.382], [6.669, 7.134, 13.368], [5.051, 9.259, 13.256], [3.886, 5.712, 10.794], [9.885, 0.565, 13.622], [0.904, 4.571, 16.422], [8.875, 5.966, 13.894], [10.15, 5.696, 7.512], [8.302, 7.126, 13.016], [1.544, 3.213, 7.818], [5.978, 0.838, 9.659], [6.539, 0.26, 5.895], [0.088, 8.867, 9.214], [5.784, 6.479, 8.877], [7.687, 3.846, 8.025], [4.573, 2.698, 8.137], [5.302, 7.707, 12.769], [4.713, 6.905, 10.019], [0.469, 8.68, 7.632], [9.09, 5.178, 6.387], [5.484, 7.713, 11.173], [5.279, 3.87, 9.052], [4.736, 1.333, 13.248], [10.352, 9.984, 6.856], [3.307, 2.092, 11.273], [8.845, 10.183, 12.845], [9.738, 0.863, 8.986], [0.62, 4.264, 12.487], [5.798, 6.813, 7.27], [8.944, 5.579, 10.523], [4.536, 1.378, 9.093], [9.944, 0.983, 7.386], [3.575, 8.362, 7.718], [3.802, 4.018, 13.012], [6.461, 5.6, 6.441], [5.896, 3.144, 11.796], [6.073, 9.755, 7.111], [7.3, 0.289, 13.031], [9.519, 5.755, 9.005], [6.605, 8.215, 6.959], [3.15, 3.108, 7.477], [6.627, 10.364, 8.527], [1.504, 2.949, 9.405], [10.481, 7.232, 7.115], [4.688, 1.343, 23.696], [1.126, 2.069, 15.82], [1.186, 8.064, 25.086], [1.184, 9.318, 23.503], [6.206, 1.837, 18.216], [6.435, 5.48, 23.985], [6.52, 3.326, 16.071], [1.188, 6.592, 23.698], [6.434, 4.105, 25.456], [8.182, 9.32, 23.503], [9.936, 5.481, 23.986], [4.688, 2.812, 25.087], [4.106, 2.389, 20.357], [2.886, 0.748, 19.886], [9.71, 1.032, 19.694], [9.844, 7.932, 21.575], [8.185, 6.595, 23.696], [8.287, 7.933, 19.586], [3.192, 0.911, 17.859], [1.189, 4.067, 23.506], [4.987, 5.169, 19.665], [6.358, 10.469, 21.883], [3.154, 6.366, 20.067], [1.227, 8.791, 21.365], [1.281, 0.577, 17.213], [2.938, 1.665, 25.513], [2.935, 4.106, 25.464], [10.03, 10.42, 21.494], [8.142, 4.075, 21.384], [9.931, 1.666, 25.513], [2.938, 6.916, 25.514], [6.424, 5.233, 21.941], [9.313, 2.56, 20.95], [6.452, 6.796, 19.499], [2.405, 4.642, 19.0], [6.435, 9.356, 25.461], [8.186, 1.348, 23.687], [4.686, 6.595, 23.694], [3.194, 5.152, 21.74], [9.933, 0.23, 23.986], [4.89, 4.04, 21.37], [6.434, 6.914, 25.513], [9.936, 6.916, 25.512], [4.692, 9.319, 23.501], [4.683, 4.068, 23.505], [2.935, 0.23, 23.986], [9.755, 5.279, 21.8], [7.93, 5.336, 19.785], [1.185, 1.343, 23.703], [4.7, 8.973, 21.422], [4.687, 8.064, 25.085], [1.787, 9.558, 19.61], [2.936, 9.357, 25.455], [8.186, 2.814, 25.082], [6.175, 1.144, 20.155], [6.537, 2.757, 21.242], [8.186, 4.072, 23.5], [6.44, 1.663, 25.51], [8.185, 8.065, 25.087], [9.934, 4.108, 25.457], [6.438, 0.228, 23.985], [6.373, 7.413, 17.68], [2.553, 6.745, 17.816], [9.662, 6.501, 20.079], [8.172, 9.14, 21.316], [7.863, 0.074, 19.829], [1.186, 2.816, 25.09], [4.558, 7.73, 19.683], [2.937, 5.478, 23.99], [9.931, 9.357, 25.458], [6.463, 7.958, 21.333], [1.134, 1.659, 19.33], [8.561, 8.591, 16.841], [4.246, 3.428, 17.58], [2.907, 10.485, 21.833], [3.018, 7.832, 21.675], [10.056, 10.452, 17.947], [7.609, 2.172, 16.956], [10.443, 4.754, 19.112], [8.75, 2.351, 18.361], [7.701, 3.714, 13.586], [4.736, 10.26, 19.805], [10.308, 6.918, 17.9], [1.188, 3.558, 21.081], [1.078, 5.611, 17.943], [9.125, 3.05, 15.866], [9.925, 4.691, 11.488], [1.192, 6.871, 20.174], [1.816, 0.311, 13.723], [1.878, 9.742, 15.982], [7.621, 0.604, 16.186], [4.11, 8.828, 17.326]]}, "structure_after_r2SCAN": {"cell_angstrom": [10.5, 10.5, 31.0], "elements": "O O O O O O O O O O Si O O Si O Si O Si Si Si O O Si O Si Si O O O O O O O O O Si Si Si Si O O O O Si Si Si Si O O O O O O Si O Si Si Si O Si Si O O O Si O O O O O O O O O Hf O O Hf O O O O Hf Hf O Hf Hf O O O O O O O Hf Hf Hf O O O Hf O O O O Hf O O O O O Hf Hf O O O O Hf O O O Hf Hf O O Hf Hf O O O Hf O Hf O O Hf Hf O Hf O Hf O O O Ba Ba O O O W O O Ba O O Ba W O O O Ba O O Ba", "tags": "11111101011001100110110011000111111010000000110010101101010001010100000021221212222211112112111112211221111222121222221121212211222221111121221111111111111111111111", "positions_angstrom": [[1.795, 5.423, 12.34], [4.067, 6.71, 13.159], [9.268, 10.06, 11.23], [8.742, 8.663, 13.374], [1.029, 2.784, 11.935], [0.245, 3.935, 13.948], [4.453, 9.65, 7.248], [1.217, 0.509, 10.612], [8.537, 1.467, 6.799], [8.58, 6.932, 11.339], [3.417, 5.45, 12.315], [7.376, 3.233, 5.486], [0.946, 4.693, 7.488], [4.493, 2.668, 12.238], [5.657, 0.071, 11.032], [6.876, 3.673, 9.41], [5.668, 2.308, 7.011], [5.751, 0.135, 12.644], [1.785, 2.057, 10.715], [7.638, 4.477, 6.527], [7.578, 4.691, 10.448], [7.049, 2.066, 9.725], [7.037, 1.801, 6.272], [3.736, 7.984, 9.307], [0.219, 3.437, 15.495], [10.315, 10.284, 10.04], [4.227, 7.091, 6.9], [0.634, 2.072, 7.08], [2.06, 8.692, 7.382], [6.7, 7.033, 13.327], [5.139, 9.224, 13.259], [3.907, 5.706, 10.771], [9.888, 0.566, 13.608], [0.97, 4.68, 16.302], [8.993, 6.008, 13.835], [10.15, 5.696, 7.512], [8.335, 7.133, 12.982], [1.544, 3.213, 7.818], [5.978, 0.838, 9.659], [6.539, 0.26, 5.895], [0.088, 8.867, 9.214], [5.784, 6.479, 8.877], [7.687, 3.846, 8.025], [4.573, 2.698, 8.137], [5.347, 7.67, 12.763], [4.72, 6.91, 10.017], [0.469, 8.68, 7.632], [9.09, 5.178, 6.387], [5.496, 7.716, 11.164], [5.279, 3.87, 9.052], [4.746, 1.313, 13.229], [10.352, 9.984, 6.856], [3.308, 2.055, 11.263], [8.842, 10.204, 12.827], [9.738, 0.863, 8.986], [0.636, 4.283, 12.439], [5.798, 6.813, 7.27], [8.939, 5.585, 10.515], [4.536, 1.378, 9.093], [9.944, 0.983, 7.386], [3.575, 8.362, 7.718], [3.811, 3.998, 12.967], [6.461, 5.6, 6.441], [5.901, 3.109, 11.752], [6.073, 9.755, 7.111], [7.312, 0.331, 12.988], [9.519, 5.755, 9.005], [6.605, 8.215, 6.959], [3.15, 3.108, 7.477], [6.627, 10.364, 8.527], [1.504, 2.949, 9.405], [10.481, 7.232, 7.115], [4.775, 1.432, 23.575], [1.167, 2.146, 15.76], [1.272, 8.153, 24.965], [1.27, 9.407, 23.382], [6.306, 2.015, 18.176], [6.521, 5.569, 23.864], [6.59, 3.446, 15.985], [1.275, 6.682, 23.577], [6.521, 4.194, 25.335], [8.268, 9.409, 23.382], [10.022, 5.571, 23.865], [4.774, 2.902, 24.966], [4.183, 2.491, 20.265], [2.987, 0.854, 19.779], [9.789, 1.136, 19.593], [9.926, 8.034, 21.458], [8.272, 6.685, 23.575], [8.361, 8.043, 19.467], [3.297, 1.024, 17.755], [1.275, 4.156, 23.385], [5.061, 5.264, 19.544], [6.437, 10.562, 21.772], [3.226, 6.467, 19.962], [1.313, 8.898, 21.238], [1.367, 0.663, 17.164], [3.024, 1.754, 25.392], [3.022, 4.195, 25.343], [10.124, 10.516, 21.37], [8.223, 4.187, 21.271], [10.017, 1.756, 25.392], [3.024, 7.006, 25.393], [6.503, 5.347, 21.811], [9.384, 2.668, 20.824], [6.526, 6.892, 19.395], [2.468, 4.77, 18.891], [6.522, 9.446, 25.34], [8.272, 1.437, 23.566], [4.772, 6.684, 23.573], [3.272, 5.255, 21.625], [10.02, 0.32, 23.866], [4.973, 4.149, 21.261], [6.521, 7.003, 25.392], [10.022, 7.005, 25.391], [4.778, 9.408, 23.38], [4.769, 4.157, 23.384], [3.022, 0.32, 23.865], [9.838, 5.383, 21.674], [8.014, 5.438, 19.664], [1.271, 1.432, 23.582], [4.774, 9.066, 21.308], [4.774, 8.153, 24.964], [1.888, 9.659, 19.47], [3.022, 9.446, 25.334], [8.272, 2.904, 24.961], [6.251, 1.252, 20.082], [6.615, 2.869, 21.151], [8.272, 4.161, 23.379], [6.527, 1.752, 25.389], [8.271, 8.154, 24.966], [10.02, 4.197, 25.336], [6.524, 0.317, 23.864], [6.44, 7.502, 17.575], [2.636, 6.842, 17.661], [9.739, 6.612, 19.961], [8.254, 9.241, 21.199], [7.939, 0.194, 19.728], [1.272, 2.905, 24.969], [4.634, 7.828, 19.578], [3.023, 5.567, 23.869], [10.017, 9.447, 25.337], [6.546, 8.066, 21.213], [1.221, 1.746, 19.224], [8.632, 8.712, 16.793], [4.319, 3.549, 17.494], [2.989, 10.572, 21.708], [3.092, 7.927, 21.564], [10.126, 10.543, 17.855], [7.676, 2.291, 16.893], [10.53, 4.878, 18.993], [8.875, 2.468, 18.24], [7.72, 3.79, 13.59], [4.826, 10.365, 19.691], [10.387, 7.042, 17.767], [1.265, 3.661, 20.964], [1.151, 5.736, 17.822], [9.17, 3.162, 15.781], [9.942, 4.7, 11.441], [1.273, 7.0, 20.024], [1.823, 0.369, 13.693], [1.948, 9.841, 15.908], [7.652, 0.717, 16.136], [4.184, 8.919, 17.239]]}, "run_times": ["melt and quench of 2 cells with the learned potential PET-MAD, 64 runs (164 atoms): 1,806 to 5,911 s each on 4 vCPUs (AMD EPYC, Intel Xeon).", "r²SCAN relaxation, 127 runs (164 atoms): 127 to 850 s each on 16 vCPUs (AMD EPYC, Intel Xeon).", "HSE06 single point, 4 runs (164 atoms): 457 to 719 s each on 16 vCPUs (AMD EPYC)."]}